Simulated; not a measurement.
{"formula": "K2OsBr6", "space_group": "C2/m", "property": "magnetic ground state among collinear orders", "method": {"name": "r²SCAN+rVV10", "program": "dft", "known_error": "On insulators without a U in our tests, it told rightly whether a magnet has a net moment or is an antiferromagnet in 124 of 135, missed measured ordered moments by 0.4 μB on average, and gave an order to 9 of 22 that really have none. Its competing phases and elements may have used any of our builds. Put on one zero, their energies agreed within 0.13 meV per atom in nine of ten, but about one magnetic run in fifty ended in another state."}, "notes": ["The moments are spins alone, and a site's is that within a sphere whose radius is about 0.4 of its atom's shortest bond. That holds only a third to three quarters of a 4d or 5d ion's spin.", "A label such as Br1 counts that element's sites, in the structure's order.", "The values with spin–orbit coupling rest on a further run, with no atom moved and the spins started along c. All the others leave it out.", "Without a U, the gap in r²SCAN+rVV10 of a compound with moments on an open d shell can be several times too narrow.", "The magnetic orders were compared without spin–orbit coupling, which is strong on Os, and can change which is lowest."], "caution": "Some of these results are doubtful; see the notes after them.", "values": {"magnetic_order": "antiferromagnetic", "kind_of_order_is_decided_in_this_method": true, "net_moment_μB_per_formula_unit": 0.0, "site_moments_μB": {"Os": [1.24, -1.24], "Br1": [0.06, -0.06]}, "with_spin_orbit": {"sizes_of_spin_moments_μB": {"Os": 1.13}}, "without_it_on_the_same_k_points": {"sizes_of_spin_moments_μB": {"Os": 1.24}}, "list_of_orders": [{"order": "the ground state's order (spins opposed in all of the Os–Os pairs at 7.11 Å, all at 7.20 Å and none at 7.50 Å)", "energy_meV_per_magnetic_atom": -18.6}, {"order": "spins opposed in half of the Os–Os pairs at 7.11 Å, half at 7.20 Å and all at 7.50 Å", "energy_meV_per_magnetic_atom": -8.9}, {"order": "spins opposed in half of the Os–Os pairs at 7.11 Å, half at 7.20 Å and none at 7.50 Å", "energy_meV_per_magnetic_atom": -8.4}, {"order": "spins opposed in none of the Os–Os pairs at 7.11 Å, all at 7.20 Å and all at 7.50 Å", "energy_meV_per_magnetic_atom": -8.0}, {"order": "parallel spins", "energy_meV_per_magnetic_atom": 0}]}, "structure": {"cell": {"a": 12.057, "b": 7.379, "c": 7.605, "beta": 128.09}, "sites": [["K", "4i", 0.2485, 0, 0.7353], ["Os", "2a", 0, 0, 0], ["Br", "4i", 0.2559, 0, 0.303], ["Br", "8j", 0.03, 0.2386, 0.798]], "relaxed_in": "r²SCAN+rVV10", "starting_structure": "a calculated one from the Open Quantum Materials Database"}, "ground_state": {"method": "r²SCAN+rVV10", "program": "dft", "energy_above_hull_meV_per_atom": 0}, "notes_on_the_results": {"notes": ["By their coarse meshes of k-points, the list's energies can be several meV off.", "Spins are opposed in all of the Os–Os pairs at 7.07 Å and in all at 7.16 Å. The spins form alternating (100) layers, 4.7 Å apart. With its spins parallel, the net moment is 2.00 μB per formula unit, which counts the spin outside the spheres too.", "This is the lowest state found from 11 collinear starts. The list's distances and energies, per Os, are from rougher runs with fewer k-points, on the structure relaxed from parallel spins. With the two compared states relaxed and with the full k-points, this state lies 24 meV per Os below parallel spins. The list leaves out further states, from −4.6 up.", "By the formula's charges, its Os has four 5d electrons, and in an octahedron spin–orbit coupling usually leaves such an ion with no moment (J = 0). So the real crystal may well have no moments on Os, and no order of them. In our tests K₂OsBr₆ and Ba₂YIrO₆ kept their moments even with the coupling, though both are really non-magnetic (Warzanowski et al., doi:10.1103/PhysRevB.108.125120, 2023; and Hammerath et al., arXiv:1707.06027, 2017)."]}}